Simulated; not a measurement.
{"formula": "TbRh4B4", "space_group": "P4_2/nmc", "property": "plasma frequency and Fermi velocity", "method": {"name": "r²SCAN", "program": "Our DFT code and BoltzTraP2 26.3.1", "known_error": "In our tests on 28 metals, its plasma frequencies missed the measured ones by 13% in the median and were mostly too high, most of all in the magnets Fe and FeSn, at 1.7 and 2.6 times the measured."}, "notes": ["BoltzTraP2 interpolated the bands from 655 irreducible k-points. The sums over the Fermi surface are at 300 K, without spin–orbit coupling. The plasma frequency is Drude's, unscreened. All electrons are taken to have one mean free path λ, which isn't calculated. Correlations that make electrons heavier are left out.", "The remaining notes are on the crystal's structure and ground state.", "A real form can lie above another if it is made at high pressure or temperature. DFT can also misrank two forms, as r²SCAN puts rutile above anatase, and hcp Co above bcc.", "Tb is calculated as trivalent, with its 4f electrons held in the core, so their moment and levels are left out. Its PAW file is pslibrary's, regenerated with an added f projector that was set by agreement with VASP."], "caution": "The crystal's structure or ground state is in some doubt; see the notes after the results.", "structure": {"origin_choice": 2, "cell": {"a": 5.309, "c": 7.422}, "sites": [["Tb", "2a", 0.75, 0.25, 0.75], ["Rh", "8g", 0.25, 0.5016, 0.6049], ["B", "8g", 0.25, 0.0801, 0.9004]], "relaxed_in": "r²SCAN", "starting_structure": "a calculated one from the Materials Project"}, "values": {"plasma_frequency_eV": 3.73, "rms_fermi_velocity_1e5_m_per_s": 3.57, "resistivity_times_mean_free_path_1e-16_ohm_m2": 13.8, "lowest_plasma_frequency_eV": 3.09, "highest_plasma_frequency_eV": 4.01, "resistivity_times_mean_free_path_along_best_axis_1e-16_ohm_m2": 12.5, "resistivity_times_mean_free_path_along_worst_axis_1e-16_ohm_m2": 17.7}, "ground_state": {"method": "r²SCAN", "program": "our DFT code", "energy_above_hull_meV_per_atom": 17, "magnetic_order_without_4f_moments": "none"}, "notes_on_the_results": {"notes": ["The plasma frequency is 4.01 eV in the ab plane and 3.09 along c, with a root mean square of 3.73. On their own k-mesh, these sums have 0.48 states per eV and atom at the Fermi level.", "The resistivity times λ is 12.5 × 10⁻¹⁶ Ω m² in the ab plane and 17.7 along c, with a harmonic mean of 13.8.", "The remaining notes are on the crystal's structure and ground state.", "Another structure of this formula, one built by analogy with a form of TbIr₄B₄, in space group P4_2/n, lies 13 meV per atom below the crystal."]}, "run_times": {"this_property": ["Our DFT code, r²SCAN single point with band energies, 7 runs (18 atoms, 216 k-points): from 8 s (bands at 48 k-points) to 32 s (bands at 655 k-points) on 16 vCPUs (AMD EPYC), summing to 2.3 min.", "BoltzTraP2, band interpolation and Boltzmann transport, 4 runs (18 atoms, 6 bands): from 3 s (105 irreducible k-points) to 6 s (655 irreducible k-points) on 4 vCPUs (Intel Xeon), summing to 17 s.", "Together these used 38 vCPU-minutes."]}}